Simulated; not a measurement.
{"formula": "Sr2Ir", "space_group": "Fm-3m", "property": "plasma frequency and Fermi velocity", "method": {"name": "r²SCAN", "program": "The DFT code and BoltzTraP2 26.3.1", "known_error": "In our tests on 28 metals, its plasma frequencies missed the measured ones by 13% in the median and were mostly too high, most of all in the magnets Fe and FeSn, at 1.7 and 2.6 times the measured."}, "notes": ["BoltzTraP2 interpolated the bands from 84 irreducible k-points. The sums over the Fermi surface are at 300 K, without spin–orbit coupling. The plasma frequency is Drude's, unscreened. All electrons are taken to have one mean free path λ, which isn't calculated. Correlations that make electrons heavier are left out."], "values": {"plasma_frequency_eV": 3.37, "rms_fermi_velocity_1e5_m_per_s": 3.6, "resistivity_times_mean_free_path_1e-16_ohm_m2": 16.4}, "structure": {"cell": {"a": 7.212}, "sites": [["Sr", "8c", 0.25, 0.25, 0.25], ["Ir", "4a", 0, 0, 0]], "relaxed_in": "r²SCAN", "starting_structure": "a calculated one from the Materials Project"}, "ground_state": {"method": "r²SCAN", "program": "dft", "energy_above_hull_meV_per_atom": 156, "magnetic_order": "none"}, "run_times": {"this_property": ["r²SCAN single point with band energies, 3 runs (3 atoms, 8×8×8 k-mesh): from 5 s (bands at 35 k-points) to 11 s (bands at 320 k-points) on 4 vCPUs (AMD EPYC), summing to 21 s.", "BoltzTraP2, band interpolation and Boltzmann transport, 2 runs (3 atoms, 1 band): 3 s (35 irreducible k-points) and 3 s (84 irreducible k-points) on 4 vCPUs (AMD EPYC).", "Together these used 1.8 vCPU-minutes."]}}